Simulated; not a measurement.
{"formula": "Ba9Nb10O30", "space_group": "P-1", "property": "band gap", "method": {"name": "HSE06, without phonons or spin–orbit coupling", "program": "dft", "known_error": "In our tests HSE06 closed several narrow gaps, of up to 0.3 eV, and an optical one of 0.75 eV. A zero can also be false where the real crystal has a lower symmetry."}, "notes": ["The calculation keeps the crystal's symmetry, so it could miss a gap that needs orbitals or charges to order, or atoms to pair."], "structure": {"cell": {"a": 9.123, "b": 9.121, "c": 9.128, "alpha": 101.53, "beta": 113.55, "gamma": 90.03}, "sites": [["Ba", "1a", 0, 0, 0], ["Ba", "2i", 0.1978, 0.1052, 0.5001], ["Ba", "2i", 0.1984, 0.5984, 0.9946], ["Ba", "2i", 0.395, 0.6976, 0.4994], ["Ba", "2i", 0.3989, 0.1999, 0.0001], ["Nb", "2i", 0.0003, 0.2527, 0.7474], ["Nb", "2i", 0.1968, 0.8457, 0.746], ["Nb", "2i", 0.1979, 0.3526, 0.2529], ["Nb", "2i", 0.396, 0.4511, 0.7472], ["Nb", "2i", 0.4, 0.9497, 0.2499], ["O", "1e", 0.5, 0.5, 0], ["O", "1f", 0.5, 0, 0.5], ["O", "2i", 0.0005, 0.2466, 0.247], ["O", "2i", 0.0999, 0.0498, 0.7498], ["O", "2i", 0.1, 0.3003, 0.0001], ["O", "2i", 0.1011, 0.8047, 0.4997], ["O", "2i", 0.1016, 0.5511, 0.2462], ["O", "2i", 0.2, 0.8503, 0.25], ["O", "2i", 0.2033, 0.3477, 0.7536], ["O", "2i", 0.3004, 0.15, 0.2502], ["O", "2i", 0.2997, 0.8996, 0.9998], ["O", "2i", 0.3052, 0.3991, 0.5], ["O", "2i", 0.3045, 0.6526, 0.7532], ["O", "2i", 0.3999, 0.45, 0.2498], ["O", "2i", 0.3998, 0.9503, 0.7496], ["O", "2i", 0.4998, 0.7501, 0.2501]], "relaxed_in": "r²SCAN", "starting_structure": "a calculated one from the Materials Project"}, "values": {"band_gap_eV": 0.0}, "ground_state": {"method": "r²SCAN", "program": "dft", "energy_above_hull_meV_per_atom": 0, "band_gap_eV": 0.0, "magnetic_order": "none"}, "run_times": {"this_property": ["HSE06 single point with band energies (49 atoms, 18 k-points, bands at 14 k-points): 20 min on 32 vCPUs (AMD EPYC).", "HSE06 single point (49 atoms, 18 k-points): 3.4 min on 32 vCPUs (AMD EPYC).", "Together these used 12 vCPU-hours."]}}